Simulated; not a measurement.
{"fragment": "Al(CH3)Cp", "formula": "AlC6H8", "abbreviations": {"Cp": "cyclopentadienyl, C5H5"}, "face": "CoAl(110)", "about": "Part of a network of reactions for the thermal atomic layer deposition of CoAl on itself. The slab was cut from the crystal at rev-vdW-DF2's lattice (a = 2.839 Å), and is 6.2 Å thick, with its lowest 50% of atoms held and Al and Co outermost. It's the face that NiAl and RhAl have lowest in rev-vdW-DF2, and its surface energy is 5% above that of CoAl's own lowest, (210), at the middle of the film's range of chemical potentials. In rev-vdW-DF2's tests of this slab with Cl, CO and an adatom, a finer k-mesh than the energies' moved an energy of adsorption by up to 0.02 eV (0.8%), a wider cell (where the site was the same) by 0.006 eV (0.3%), and more held layers by 0.04 eV (1.9%), where the percentages are of those energies' mean size. The clean slab has no moment in rev-vdW-DF2, but r²SCAN+rVV10 has a magnetic state that is 41 meV an atom lower, which isn't used.", "method": "Plane-wave PAW DFT. rev-vdW-DF2 made the structures and vibrations, from starts that learned potentials proposed, and r²SCAN+rVV10, optB88-vdW and RPBE are single points on those structures. optB88-vdW is close kin to rev-vdW-DF2, so their agreement shows little, and RPBE has no dispersion, so it binds large fragments too weakly. A star marks what is adsorbed. Each fragment is alone in its cell on a clean face, where a film that grows is crowded and rough. Energies are electronic, with no zero-point energy unless they say so. The slab is Al32Co32, with its lowest 32 atoms held, in a cell of 0.91 nm² by 22.5 Å, with a dipole correction. Its k-mesh is 2×2 shifted for structures and 3×3 shifted for energies, which are extrapolated from a Gaussian smearing of 0.2 eV. Each energy had a search for lower electronic states. rev-vdW-DF2's also tested for a magnet, and the other methods have spin only where it found one. Free molecules and solids were relaxed in rev-vdW-DF2 too, in cells and meshes of their own, and each method has one cutoff for them and the slab. Atoms count as bonded within 1.22 times the sum of their covalent radii plus 0.1 Å, and hollows of different stacking aren't told apart. Wavenumbers are with the slab held still, so by the reduced mass the stretch of a bond to one of its atoms is too low, by up to about half where that atom is much the lighter.", "search": "The learned potential PET-MAD relaxed 112 starts, which were made by docking it at random sites. It then tried 96 changes to the lowest. Another learned potential relaxed 144 more starts. DFT relaxed 2 of the proposed structures.", "known_errors": ["Against 9 binding energies of H, O and small molecules on Ru, Rh and Ir, derived from measurements, the mean absolute error was 0.33 eV (29% of the mean size) in rev-vdW-DF2, 0.49 (43%) in r²SCAN+rVV10, 0.33 (29%) in optB88-vdW and 0.29 (25%) in RPBE. In rev-vdW-DF2, all of them were too strong. RPBE's error is mostly that of NH₃ and two alkanes, which it binds too weakly or not at all. In rev-vdW-DF2, 7 differences between them of over 0.2 eV (0.61 on average) were 25% off, and 100% had the right sign. So rev-vdW-DF2 missed our pass mark (0.2 eV and 25%, with differences under 50% off and 85% right in sign). Trends between faces are barely tested. No measured case had a halogen, a precursor or a large ligand, or was on Mo or a compound.", "In all 26 whole reactions that were checked against tabulated enthalpies (of metal halides, carbonyls and RuO₄), all four methods put the way from the gaseous precursor to the film too far uphill, by a mean 1.6 to 1.9 eV a molecule (47% to 57% of the mean size). Their spread doesn't show this error, and how it's shared among the steps is unknown.", "A random 75 early fragments were searched again, about three times as hard and from another seed. In rev-vdW-DF2 that found a state over 0.1 eV lower (3% of a mean formation energy) in 6 of them, by at most 0.8 eV. The larger ones among them had had about 50 to 65 starts on PET-MAD, where later ones have 112."], "first_starts_that_became_something_else_on_PET-MAD": {"Al(Cp)* + CH3*": 12, "Al(cyclo[CCHCHCHCH])(CH3)* + H*": 4, "AlH(cyclo[CCHCHCHCH])(CH3)*": 2}, "formation_energy_eV": {"reaction": "Al(solid) + 6 CH4(g) → Al(CH3)(Cp)* + 8 H2(g)", "rev-vdW-DF2": 3.59, "r²SCAN+rVV10": 3.94, "optB88-vdW": 3.67, "RPBE": 5.77, "range": "2.18 eV, 51% of their mean size (0.35 eV without RPBE)", "signs": "agree"}, "in_rev-vdW-DF2": {"bonded": "Al to 2 Al and 2 Co; C to 1 Co (×2); C to 1 Al and 1 Co (×2); C to 1 Al", "bonds_to_the_slab_Å": {"Al1–Co(s)": [2.45, 2.45], "Al1–Al(s)": [2.55, 2.9], "C6–Co(s)": [2.07], "C8–Co(s)": [2.09], "C8–Al(s)": [2.48], "C10–Co(s)": [2.09], "C10–Al(s)": [2.48], "C12–Co(s)": [2.07], "C14–Al(s)": [2.24]}, "own_bonds_Å": {"Al1–C2": 1.97, "C6–C8": 1.45, "C8–C10": 1.5, "C10–C12": 1.45, "Al1–C14": 2.22, "C6–C14": 1.52, "C12–C14": 1.52}, "bader_charge_e": -0.31, "bader_charges_e": {"Al1": 1.84, "C2": -0.71, "C6": -0.19, "C8": -0.25, "C10": -0.25, "C12": -0.19, "C14": -0.69}, "work_function_eV": {"clean": 5.0, "with_it": 4.27}, "d_band_centre_of_the_bonded_atoms_when_clean_eV": -0.72, "largest_move_of_a_slab_atom_Å": 0.15, "wavenumbers_cm-1": "63 112 113 123 137 166 220 223 254 297 350 384 522 561 612 632 659 724 732 831 833 842 906 913 938 950 966 1025 1030 1145 1166 1204 1244 1288 1314 1394 1402 2878 2920 2991 3005 3026 3032 3040 3045", "poses_and_their_eV_above_it_on_the_structures_mesh": [["Al to 2 Al and 2 Co; C to 1 Co (×2); C to 1 Al and 1 Co (×2); C to 1 Al", 0.0], ["Al to 2 Al and 2 Co; C to 1 Al and 1 Co; C to 1 Co (×2)", 0.53]], "structure_Å": "Al1 0.00 0.00 1.77; C2 -0.67 0.47 3.56; H3 0.09 1.01 4.15; H4 -1.56 1.12 3.49; H5 -0.96 -0.43 4.13; C6 1.83 -2.76 1.88; H7 1.09 -3.39 2.38; C8 3.21 -3.19 1.81; H9 3.55 -4.10 2.31; C10 4.08 -1.97 1.81; H11 5.05 -1.99 2.31; C12 3.21 -0.81 1.88; H13 3.56 0.10 2.38; C14 1.78 -1.26 2.14; H15 1.52 -1.08 3.20; Al(s) -1.84 1.30 -0.06; Al(s) 1.44 -1.02 -0.06; Co(s) 0.62 1.32 -0.20; Co(s) -1.03 -1.03 -0.20; Co(s) 2.30 -3.34 -0.06; Al(s) 4.79 -3.38 -0.09; Co(s) 3.92 -1.05 -0.05"}, "notes_on_the_results": {"doubts": ["It has a ring that lies on the slab, and holds its Al by only one carbon, so it's well on the way to splitting."]}, "run_times": ["a search for a fragment's poses with the learned potential PET-MAD (79 atoms): 948 s on 16 vCPUs (AMD EPYC).", "relaxations with a learned potential, and not DFT (79 atoms): 41 s on one shared H100.", "rev-vdW-DF2 relaxation of a slab, 3 runs (64 to 79 atoms): 17 to 72 s each on 16 vCPUs (AMD EPYC).", "rev-vdW-DF2 single point on a slab, with a search for lower electronic states, 3 runs (64 to 79 atoms): 11 to 499 s each on 16 vCPUs (AMD EPYC).", "r²SCAN+rVV10 single point on a slab, with a search for lower electronic states, 2 runs (64 to 79 atoms): 62 to 121 s each on 16 vCPUs (AMD EPYC).", "optB88-vdW single point on a slab, with a search for lower electronic states, 2 runs (64 to 79 atoms): 23 to 44 s each on 16 vCPUs (AMD EPYC).", "RPBE single point on a slab, with a search for lower electronic states, 2 runs (64 to 79 atoms): 15 to 29 s each on 16 vCPUs (AMD EPYC).", "rev-vdW-DF2 force constants of an adsorbate by finite differences in the DFT code, 3 runs (79 atoms): 364 to 485 s each on 16 vCPUs (AMD EPYC)."]}